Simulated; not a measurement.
{"material": "amorphous In₈₃Si₁₇ oxide", "nominal_atomic_percent": {"In": 32.11, "O": 61.32, "Si": 6.58}, "how_its_cells_were_made": "The learned potential PET-MAD-S 1.6 cooled 6 melts of about 100 atoms (starting temperature 3100 to 3600 K) at 73 to 230 K/ps, with its pressure corrected to DFT's, to 45% of their starting temperature, and then to 300 K in a few ps. VASP, in r²SCAN+rVV10 without spin, then relaxed each glass's atoms and volume at 0 K. Springs kept the hot anions from pairing. So fast a quench leaves more disorder than a real glass has, and the composition may really crystallise or unmix.", "cell": "Number 4 of 6. One cell's values scatter about the glass's.", "atoms_in_the_cell": {"In": 32, "O": 60, "Si": 6}, "structure": {"method": "A learned potential's quench, last relaxed in r²SCAN+rVV10 by our DFT code.", "cubic_cell_side_angstrom": 10.793, "positions_angstrom": {"In": [[0.35, 9.49, 6.7], [7.4, 10.71, 2.46], [4.92, 5.24, 9.54], [4.35, 1.55, 0.92], [5.15, 4.82, 1.79], [8.39, 3.97, 3.77], [10.57, 8.03, 0.06], [9.48, 5.1, 0.39], [7.53, 7.67, 9.51], [3.45, 4.01, 6.72], [2.86, 6.93, 1.8], [2.4, 6.87, 5.18], [6.55, 3.51, 6.64], [8.97, 1.38, 5.8], [2.36, 9.84, 1.96], [7.75, 7.15, 2.4], [4.67, 7.79, 7.35], [1.97, 1.26, 4.28], [5.28, 1.9, 3.98], [5.12, 8.72, 0.6], [8.75, 6.67, 6.13], [9.53, 0.02, 9.32], [2.36, 4.06, 3.29], [0.37, 4.26, 5.93], [1.48, 6.53, 8.63], [2.28, 9.55, 9.47], [5.6, 5.76, 4.67], [4.97, 9.1, 4.34], [7.38, 2.59, 0.18], [10.66, 7.2, 3.61], [1.32, 1.99, 9.09], [10.44, 1.92, 1.45]], "O": [[4.16, 3.11, 2.53], [6.79, 5.09, 2.95], [2.22, 10.41, 7.47], [10.69, 6.18, 9.9], [3.69, 0.83, 5.52], [8.93, 3.53, 1.71], [1.79, 5.45, 6.9], [0.02, 3.12, 7.96], [6.04, 6.64, 8.52], [4.93, 3.61, 5.21], [8.28, 2.67, 7.45], [3.24, 7.75, 8.83], [8.63, 3.92, 9.62], [9.57, 5.11, 7.29], [4.09, 8.65, 2.39], [0.4, 10.57, 2.04], [0.39, 10.65, 4.71], [9.17, 0.79, 3.18], [7.26, 2.43, 4.85], [2.84, 2.59, 10.7], [4.18, 6.06, 6.19], [9.44, 8.96, 3.32], [7.66, 6.35, 0.34], [5.87, 9.22, 9.5], [8.94, 9.05, 10.19], [6.33, 1.64, 1.86], [7.18, 5.32, 5.93], [3.37, 0.63, 2.81], [4.71, 0.23, 7.94], [6.03, 1.11, 10.06], [6.02, 10.78, 3.99], [10.17, 0.41, 7.4], [2.66, 4.92, 9.57], [1.06, 5.48, 4.24], [2.84, 2.12, 7.69], [8.96, 1.21, 0.13], [6.02, 9.06, 6.4], [3.81, 5.76, 3.36], [3.45, 8.58, 5.66], [8.29, 8.24, 7.45], [1.1, 2.46, 2.77], [0.51, 3.46, 10.72], [9.91, 6.81, 1.67], [0.58, 8.52, 8.63], [2.18, 4.96, 1.35], [1.78, 8.33, 0.5], [3.66, 10.36, 0.17], [8.35, 10.21, 5.63], [0.02, 7.65, 5.79], [6.99, 8.96, 1.49], [8.97, 6.07, 4.11], [1.74, 8.0, 3.28], [5.06, 3.81, 8.03], [0.78, 0.28, 10.04], [2.1, 3.16, 5.24], [4.61, 6.55, 0.55], [7.36, 10.67, 8.05], [6.39, 7.59, 3.99], [9.89, 3.04, 4.92], [5.67, 3.8, 0.09]], "Si": [[5.95, 10.77, 8.94], [7.5, 9.55, 6.79], [3.39, 0.69, 7.1], [10.24, 10.35, 3.36], [2.05, 4.03, 0.02], [9.31, 3.74, 8.16]]}}, "density": {"method": "The volume that VASP's r²SCAN+rVV10 gave after the learned potential's quench.", "known_error": "It was 4% from the measured density (root mean square) in 45 oxide glasses and dense films.", "g_per_cm3": 6.34}, "thermal_conductivity": {"method": "Calculated by the harmonic theory of Allen and Feldman, in r²SCAN+rVV10 without spin, by our plane-wave PAW DFT code. That relaxed the cell's atoms again at its volume, to 0.003 eV/Å, and found its force constants by perturbation theory, at 500 eV and Γ. They were interpolated to 4×4×4 wavevectors, with the long-ranged forces of the Born charges. A mode's diffusivity sums its couplings to the others by the heat flux, and we gave that sum's delta function a Gaussian's standard deviation of 1.1 meV, which is four spacings of the lower half of the modes. The modes have Bose–Einstein statistics, and the structure is frozen at every temperature. Anharmonicity, the long free paths of sound waves, any electrons' heat and a film's interfaces are left out.", "known_error": "It usually reads low, and it failed its check on films. For about 55 bulk oxide glasses at room temperature, it gave a median 0.8 of the measured value, and 0.65 to 1.1 for eight in ten. About a quarter of those were measured as diffusivities, which we multiplied by our own heat capacities. For 19 oxide and nitride films the median was 0.8 too, but that range was 0.5 to 1.6, and it predicted the changes between one laboratory's films no better than assuming none. In–Zn and In–Ga–Zn oxides read 0.45 to 0.75, and no oxide of Hf or Zr could be checked. Other temperatures are nearly unchecked, and the cold values can be much lower still, as Si₃N₄'s was at 100 K.", "at_300_k_w_per_m_k": 0.744, "along_x_y_and_z_at_300_k_w_per_m_k": [0.746, 0.731, 0.755], "by_temperature_w_per_m_k": {"100 K": 0.435, "150 K": 0.562, "200 K": 0.647, "250 K": 0.705, "300 K": 0.744, "400 K": 0.792, "500 K": 0.818, "600 K": 0.833}}, "dielectric_response": {"method": "Perturbation theory in r²SCAN+rVV10 by our DFT code, on a shifted 2×2×2 mesh, with the ions' part from the harmonic modes at Γ. One soft mode can dominate that part in a cell.", "known_error": "These weren't themselves checked against measurements. In 356 oxide cells both constants were a median 2% above those of a method in VASP, whose static constant erred by about 25% against measured oxides. That one was 1.6 to 1.8 times too high for five of nine films with much La or Zr, and only 0.4 to 0.6 of the four highest measured constants, those of Nb₂O₅, SrTa₂O₆, LaLuO₃ and a bismuth borate.", "electronic_dielectric_constant": 4.15, "static_dielectric_constant": 16.2, "mean_born_charges_e": {"In": 3.26, "O": -2.07, "Si": 3.32}}, "notes_on_the_results": {"remarks": ["2 of the 6 melts showed Bragg peaks at first, and ended amorphous only when cooled again, faster."]}, "run_times": ["r²SCAN+rVV10 relaxation, perturbation theory with a field and Allen–Feldman sums in our DFT code (98 atoms): 645 s on 16 vCPUs (AMD EPYC)."]}